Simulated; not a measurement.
{"formula": "NiPd4Cu", "space_group": "P4/mmm", "property": "orbital make-up of the electronic states", "method": {"name": "r²SCAN, with Löwdin's projections of the states", "program": "our DFT code", "known_error": "In our tests on 61 crystals, our DFT code and VASP agreed within 0.05 eV on a centre and 1 point on a share nine times in ten, but another choice of orbitals often changes a share by 10 to 60% of itself, and typically moves a centre by 0.1 eV, or by 0.3 for an early metal's d and 0.7 for a metal's p."}, "notes": ["Our DFT code projects the states on free atoms' orbitals, made orthogonal by Löwdin's method, and our own script averages over energy, so counts and shares are approximate.", "A shell's centre is the mean energy of the middle 80% of its filled states, over all its element's atoms, and its marks are the means around their 10% and 90% points. Its count includes its share of the bonds, so a formally empty shell has one too.", "Energies are from the Fermi level, and states are counted down to −12 eV. A shell may have gaps between its marks, so its centre is a mean and needn't be a level. Weight in a distant band can pull a mark far out, and the centre too.", "Densities of states are of both spins, and are converged to about 5%, except beside narrow peaks and in dips. Those at the Fermi level are averaged over about 0.1 eV, so beside a steep edge they take in its tail.", "The rest of the states lies in shells that aren't named, such as most elements' outer s, or in no orbital, as between the atoms. Most metals' empty p shells aren't projected on, so their neighbours' counts and shares take in part of that weight.", "The remaining notes are on the crystal's structure and ground state.", "r²SCAN can give a metal moments that are too large, or that the real one lacks, and can choose the wrong order."], "caution": "The crystal's structure or ground state is in some doubt; see the notes after the results.", "values": {"filled_shells": {"Ni 3d": {"electrons_per_atom": 8.7, "centre_eV": -2.17, "lower_mark_eV": -4.3, "upper_mark_eV": -0.6}, "Pd 4d": {"electrons_per_atom": 9.3, "centre_eV": -2.7, "lower_mark_eV": -4.8, "upper_mark_eV": -0.7}, "Cu 3d": {"electrons_per_atom": 9.8, "centre_eV": -2.12, "lower_mark_eV": -3.8, "upper_mark_eV": -0.8}}, "states_at_the_fermi_level_per_eV_per_atom": 0.67, "mean_states_per_eV_per_atom_in_ranges_from_the_fermi_level": {"−1.5 to 0 eV": 1.86, "−0.3 to 0 eV": 0.91, "0 to 0.3 eV": 0.69, "0 to 1.5 eV": 0.44}, "shares_at_the_fermi_level_percent": {"Pd 4d": 57, "Ni 3d": 24, "Cu 3d": 6, "the rest": 14}, "states_at_the_fermi_level_per_eV_per_atom_of_its_element": {"Ni 3d": 0.95, "Pd 4d": 0.57, "Cu 3d": 0.24}}, "structure": {"cell": {"a": 2.746, "c": 10.915}, "sites": [["Ni", "1a", 0, 0, 0], ["Pd", "2g", 0, 0, 0.3396], ["Pd", "2h", 0.5, 0.5, 0.1548], ["Cu", "1d", 0.5, 0.5, 0.5]], "relaxed_in": "r²SCAN", "starting_structure": "a calculated one from the Alexandria database"}, "ground_state": {"method": "r²SCAN", "program": "our DFT code", "energy_above_hull_meV_per_atom": 2, "magnetic_order": "ferromagnetic", "kind_of_order_is_decided_in_this_method": false}, "notes_on_the_results": {"notes": ["Within 1.5 eV of the Fermi level the density of states, per eV and atom and averaged over about 0.1 eV, is highest (2.38) at −1.00 eV. Within 1.5 eV of the Fermi level it is lowest (0.24) at the upper end of that range.", "The remaining notes are on the crystal's structure and ground state.", "The magnetic order is undecided, since the lowest states are too close to rank with confidence."]}, "run_times": {"this_property": ["Our DFT code, r²SCAN single point with density of states (6 atoms, 676 k-points, 3,456-point k-mesh for the density of states, spin-polarised): 28 s on 16 vCPUs (AMD EPYC)."]}}